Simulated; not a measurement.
{"formula": "La2MgNi3As4", "space_group": "P-4m2", "property": "relaxed structure and formation energy", "method": {"name": "r²SCAN", "program": "dft", "known_error": "On compounds other than oxides and halides in our tests, it missed measured formation enthalpies by 0.06 eV per atom and volumes by 1.6% on average. Its competing phases and elements may have used any of our builds. Put on one zero, their energies agreed within 0.13 meV per atom in nine of ten, but about one magnetic run in fifty ended in another state."}, "notes": ["A learned potential took the relaxation's first steps, and DFT finished it. No distortion of lower symmetry was looked for, except any that an order of spins or orbitals brings, so the crystal may be unstable against one.", "The hull is built from a list of measured and predicted phases of these elements, in the same method. Most of those were relaxed by a learned potential and then loosely by DFT, which in a few left the potential's cell as it was.", "In our tests the cohesive energies of 22 transition metals missed by 0.4 eV per atom on average, and a compound carries its elements' errors in proportion.", "The states at the Fermi level are averaged over about 0.1 eV.", "A label such as Ni1 counts that element's sites, in the structure's order.", "Our list of phases has no other structure of this formula, so none was compared."], "values": {"formation_energy_eV_per_atom": -0.924, "energy_above_hull_meV_per_atom": 73, "cohesive_energy_eV_per_atom": 4.43, "band_gap_eV": 0.0, "states_at_fermi_level_per_eV_per_atom": 0.38, "unenhanced_sommerfeld_coefficient_mJ_per_K2_per_mol_of_atoms": 0.89, "density_g_per_cm3": 7.11, "volume_Å3_per_atom": 18.17, "magnetic_order": "none", "dimensions_of_bonding": 3, "is_polar": false, "nearest_neighbours_Å": {"Ni–As": 2.38, "Mg–As": 2.59, "La–As": 3.16}, "neighbours": {"La": "8 As (4 at 3.16 and 4 at 3.25 Å), 7 Ni (4 at 3.29, 1 at 3.38 and 2 at 3.39 Å) and 2 Mg at 3.39 Å [1 more As at 4.09 Å]", "Mg": "4 As at 2.59 Å, 4 Ni at 3.03 Å and 4 La at 3.39 Å [MgAs₄ tetrahedron]", "Ni1": "4 As at 2.59 Å, 4 Mg at 3.03 Å and 4 La at 3.39 Å [NiAs₄ tetrahedron]", "Ni2": "5 As (4 at 2.38 and 1 at 2.45 Å) and 5 La (4 at 3.29 and 1 at 3.38 Å) [distorted NiAs₅ square pyramid]", "As1 and As2": "4 Ni at 2.38 Å and 4 La at 3.16 Å", "As3": "3 Ni (1 at 2.45 and 2 at 2.59 Å), 2 Mg at 2.59 Å and 4 La at 3.25 Å"}, "shortest_distances_of_other_pairs_Å": {"Ni–Ni": 3.68}, "lowest_mixture_of_other_formulas": [{"formula": "LaNi2As2", "space_group": "P4/nmm", "share_of_atoms": 0.333, "formation_energy_eV_per_atom": -0.926, "structure_is_from": "the Materials Project"}, {"formula": "LaNi5As3", "space_group": "Cmcm", "share_of_atoms": 0.3, "formation_energy_eV_per_atom": -0.63, "structure_is_by_analogy": true}, {"formula": "LaAs", "space_group": "Fm-3m", "share_of_atoms": 0.2, "formation_energy_eV_per_atom": -1.838, "structure_is_from": "the Materials Project"}, {"formula": "Mg3As2", "space_group": "Ia-3", "share_of_atoms": 0.167, "formation_energy_eV_per_atom": -0.794, "structure_is_from": "the Materials Project"}], "energy_above_that_mixture_meV_per_atom": 73}, "structure": {"cell": {"a": 4.28, "c": 9.92}, "sites": [["La", "2g", 0, 0.5, 0.2652], ["Mg", "1a", 0, 0, 0], ["Ni", "1b", 0.5, 0.5, 0], ["Ni", "2g", 0, 0.5, 0.6059], ["As", "1c", 0.5, 0.5, 0.5], ["As", "1d", 0, 0, 0.5], ["As", "2g", 0, 0.5, 0.8529]], "relaxed_in": "r²SCAN", "before_relaxation": {"source": "a calculated one from the Alexandria database", "space_group": "P-4m2", "cell": {"a": 4.288, "c": 10.03}, "sites": [["La", "2g", 0, 0.5, 0.2648], ["Mg", "1a", 0, 0, 0], ["Ni", "1b", 0.5, 0.5, 0], ["Ni", "2g", 0, 0.5, 0.6086], ["As", "1c", 0.5, 0.5, 0.5], ["As", "1d", 0, 0, 0.5], ["As", "2g", 0, 0.5, 0.8518]]}}, "notes_on_the_results": {"notes": ["Through its 8 As, La shares faces with 4 La and 5 Ni, edges with 4 La, 2 Mg and 2 Ni, and corners with 4 La, 4 Mg and 8 Ni. Through its 4 As, Mg shares edges with 4 La and 4 Ni, and corners with 8 La, 4 Mg (Mg–As–Mg 111°) and 4 Ni. Through its 4 As, Ni1 shares edges with 4 La and 4 Mg, and corners with 8 La and 8 Ni (Ni–As–Ni 111 to 124°). Through its 5 As, Ni2 shares faces with 5 La, edges with 4 Ni, and corners with 4 La, 2 Mg and 6 Ni (Ni–As–Ni 124 to 128°).", "The formation energy is relative to double hcp La, hcp Mg, ferromagnetic fcc Ni and black As (not its usual form).", "The LaNi₅As₃ in the mixture lies 20 meV per atom below a measured form, which is in space group Pnma (COD 7222508).", "No lower state came from starting with parallel or opposed spins."]}, "run_times": {"relaxation_and_ground_state": ["The learned potential PET-OMat, first guess at the structure, which DFT may not use (10 atoms): 9 s on 4 vCPUs (AMD EPYC).", "r²SCAN single point, 9 runs (10 atoms): from 14 s (192 k-points, light settings) to 43 s (192 k-points, spin-polarised, light settings) on 4 vCPUs (AMD EPYC), summing to 3.8 min.", "r²SCAN single point, 3 runs (20 atoms, spin-polarised, light settings): from 14 s (98 k-points) to 19 s (96 k-points) on 16 vCPUs (AMD EPYC), summing to 48 s.", "r²SCAN relaxation (10 atoms, 216 k-points, 5 steps): 33 s on 4 vCPUs (AMD EPYC).", "r²SCAN single point with band energies (10 atoms, 256 k-points, bands at 126 k-points): 13 s on 16 vCPUs (AMD EPYC).", "Together these used 34 vCPU-minutes."]}}